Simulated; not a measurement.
{"formula": "Rb2TlHgCl5", "space_group": "Cmcm", "property": "electric field gradients and quadrupole couplings", "method": {"name": "r²SCAN+rVV10", "program": "dft", "known_error": "These runs use's own PAW data, which differ from the ground state's."}, "notes": ["The gradients are for atoms at rest. Vzz is the tensor's principal value of largest size. A coupling is the size of eQVzz/h, for the isotope's tabulated quadrupole moment Q (Stone, IAEA, INDC(NDS)-0833, 2021). A site's number counts its element's sites in the structure's order.", "Spin–orbit coupling is left out, which can move the gradients at and beside Tl and Hg. In our tests it moved some heavy elements' by next to nothing, and Bi's in Bi₂Se₃ by over half.", "We haven't compared a gradient at Tl and Hg with measurement, so the known error doesn't cover it.", "The remaining notes are on the crystal's structure and ground state.", "Without spin–orbit coupling, the gap in r²SCAN+rVV10 of a halide of Tl or Pb is typically about 10% too narrow."], "caution": "Some of these results are doubtful; see the notes after them.", "values": {"sites": {"Rb": {"Vzz_1e21_V_per_m2": -2.96, "asymmetry": 0.39, "isotope": "87Rb", "quadrupole_coupling_size_MHz": 9.56, "highest_NQR_line_MHz": 4.9}, "Tl": {"Vzz_1e21_V_per_m2": 7.86, "asymmetry": 0.01}, "Hg": {"Vzz_1e21_V_per_m2": 10.2, "asymmetry": 0.63, "Vzz_axis": "along c", "isotope": "201Hg", "quadrupole_coupling_size_MHz": 95.1, "highest_NQR_line_MHz": 50.6}, "Cl1": {"Vzz_1e21_V_per_m2": 2.83, "asymmetry": 0.63, "isotope": "35Cl", "quadrupole_coupling_size_MHz": 5.59, "highest_NQR_line_MHz": 2.97}, "Cl2": {"Vzz_1e21_V_per_m2": 9.79, "asymmetry": 0.28, "isotope": "35Cl", "quadrupole_coupling_size_MHz": 19.3, "highest_NQR_line_MHz": 9.79}, "Cl3": {"Vzz_1e21_V_per_m2": 11.3, "asymmetry": 0.17, "isotope": "35Cl", "quadrupole_coupling_size_MHz": 22.3, "highest_NQR_line_MHz": 11.2}, "Cl4": {"Vzz_1e21_V_per_m2": -7.92, "asymmetry": 0.86, "isotope": "35Cl", "quadrupole_coupling_size_MHz": 15.6, "highest_NQR_line_MHz": 8.73}}}, "structure": {"cell": {"a": 4.14, "b": 20.98, "c": 12.299}, "sites": [["Rb", "8f", 0, 0.3745, 0.0288], ["Tl", "4c", 0, 0.0044, 0.25], ["Hg", "4c", 0, 0.7292, 0.25], ["Cl", "4a", 0, 0, 0], ["Cl", "4c", 0, 0.6026, 0.25], ["Cl", "4c", 0, 0.8523, 0.25], ["Cl", "8f", 0, 0.2216, 0.1056]], "relaxed_in": "r²SCAN+rVV10", "starting_structure": "a calculated one from the Alexandria database"}, "ground_state": {"method": "r²SCAN+rVV10", "program": "dft", "energy_above_hull_meV_per_atom": 38, "magnetic_order": "none"}, "notes_on_the_results": {"notes": ["Where the asymmetry is near 1, Vzz's sign and axis say little.", "The remaining notes are on the crystal's structure and ground state.", "The crystal's relaxation began in space group Cmc2_1 with 18 atoms in the primitive cell, and ended within 0.03 Å of the higher symmetry of space group Cmcm."]}, "run_times": {"this_property": ["r²SCAN+rVV10 single point with electric field gradients (18 atoms, 81 k-points): 24 s on 4 vCPUs (Intel Xeon)."]}}